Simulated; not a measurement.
{"material": "amorphous SiO₂/largely crystalline HfO₂ with an oxide layer of Sc", "family": "dipole layers between amorphous silica and largely crystalline hafnia", "design": {"dopant": "Sc", "codopant": null, "share": 50}, "added_cations_1e14_per_cm2": {"Sc": 7.26}, "method": "Learned potentials made this structure. NEP89 quenched the two films, and PET-MAD relaxed them, and then, with every mass set to 25 u, melted the middle of the stack at 5000 K, held it at 3200 K for 4.5 ps, cooled it to 1400 K in 9 ps and then to 100 K, and relaxed it. r²SCAN at 500 eV (PAW, Γ point, dipole correction) then relaxed it for up to 12 steps, towards 0.12 eV/Å. Atoms tagged 0 stayed where the potentials put them, and those tagged 2 moved as one body. The undoped stacks' and crystalline oxides' values were calculated beforehand in the DFT code, with the same PAW files. A threshold shift is the vacuum step of a blank, which is the same stack with a layer of HfO₂, less this stack's.", "check_against_measurements": "This method missed its check: for six elements, differences between mean shifts were 0.32 V off, where 0.25 was allowed and predicting no change gives 0.44. That supports a large change's direction, and not its size. The other quantities are unchecked. Measured with Sc alone, in other stacks: −0.05 V for a whole film of its oxide, with fixed charge taken out (Adachi et al., ECS Transactions 11(4), 157, 2007).", "limits": "There is no silicon channel, gate metal or fixed charge, and the layer was put at the interface by hand. The potentials have no explicit long-range electrostatics. PET-MAD's energies favour large dipoles more than r²SCAN's do, so it probably exaggerates differences between layers. The slab's free faces can set its gap. The melt's height is fixed by an assumed volume for each oxide, which the added thickness mostly repeats.", "note": "This is one small glass. Its step scatters from glass to glass by 0.6 to 1.2 V, depending on the layer, so only the mean of many is a prediction. A state's shares are as the DFT code divides it among the atoms, and another division would give other shares.", "zero_of_the_shifts": "The blank only adds HfO₂ to HfO₂, which should shift nothing, yet its vacuum step lies 0.26 ± 0.05 V from that of the stack with no layer, for an unknown cause. So the zero of these shifts is unsure by about that much, and those from the blank were mostly more negative than the measured ones. This layer's mean shift is negative from the blank and positive from the stack with no layer, so the calculation doesn't show which way it moves a threshold.", "threshold_shift_of_all_cells_V": {"mean": -0.062, "standard_error": 0.065, "cells": 127, "mean_from_the_stack_with_no_layer": 0.209}, "r2SCAN": {"vacuum_step_hafnia_less_silica_eV": -0.42, "slab_gap_eV": 3.259, "highest_filled_state_shares": {"O": 0.94, "Si": 0.0, "Hf": 0.06, "Sc": 0.0}, "lowest_empty_state_shares": {"O": 0.21, "Si": 0.01, "Hf": 0.03, "Sc": 0.75}, "threshold_shift_V": -1.202, "largest_force_left_eV_per_angstrom": 0.076, "dopants": {"Sc": {"effective_coordination_number": 4.84, "oxygen_bond_angstrom": 2.086, "share_of_its_oxygens_on_Si": 0.55, "share_of_its_oxygens_on_Hf": 0.65}}, "Si_O_Si_bridges": 39, "oxygens_on_one_Si": 18, "O_O_bonds": 0}, "structure_from_the_learned_potentials": {"cell_angstrom": [10.5, 10.5, 28.0], "elements": "O Si O Si O O O Si Si Si Si O O O O O O O Si O O O O O O O O Si Si O O O Si Si Si Si O O O O O Si O Si Si O O Si O O O Si Si Si O O Si O O O O O O O O O O Si Si O O Si O O O O Hf O Hf O Hf O O O O O O O Hf O O O O Hf O Hf Hf Hf Hf Hf O O O O O O O O Hf Hf O O O O O O O O Hf Hf O O Hf O Hf O O Hf O Hf O Hf O O Hf O Hf O Hf Hf O Hf O O O O Sc Sc Sc O O O O Sc Sc O O Sc Sc O O O O Sc", "tags": "11100011011101111000110011011101001011001111000111100000000100000100000112211211111112122112122122112222121111211122211212222222211211212212112211111111111111111111", "positions_angstrom": [[8.624, 6.608, 12.572], [2.965, 0.714, 11.859], [6.272, 2.894, 9.362], [8.991, 2.382, 6.168], [5.299, 9.043, 7.067], [9.316, 6.219, 5.082], [2.224, 1.012, 10.474], [8.371, 0.806, 11.517], [4.609, 7.704, 7.65], [0.775, 5.562, 10.05], [7.109, 2.426, 13.862], [1.776, 9.442, 8.982], [9.418, 9.768, 7.429], [9.981, 10.239, 14.093], [7.106, 5.406, 9.615], [4.952, 5.384, 14.197], [4.443, 4.956, 9.417], [3.86, 3.095, 7.955], [1.38, 1.75, 6.527], [6.755, 5.609, 5.074], [4.094, 10.06, 11.726], [4.773, 7.884, 9.304], [10.026, 8.776, 5.081], [5.055, 3.831, 5.816], [0.149, 2.396, 14.144], [8.261, 1.318, 9.994], [8.08, 2.36, 7.522], [3.425, 5.953, 14.398], [10.166, 6.162, 12.948], [1.583, 6.928, 9.722], [10.437, 7.407, 7.28], [10.258, 5.074, 14.13], [5.292, 5.45, 5.748], [2.692, 6.386, 6.099], [2.394, 0.423, 8.996], [8.342, 5.941, 8.708], [5.738, 4.414, 11.586], [9.785, 5.508, 9.378], [0.071, 2.704, 6.44], [8.96, 0.892, 5.463], [1.849, 4.414, 9.54], [0.201, 1.01, 13.336], [0.474, 5.564, 11.661], [1.216, 8.458, 10.148], [9.948, 10.167, 5.931], [8.339, 5.241, 7.267], [8.464, 3.611, 5.249], [7.297, 1.734, 8.781], [10.117, 8.596, 9.802], [1.647, 8.755, 11.646], [3.554, 2.151, 12.28], [4.161, 2.634, 6.433], [5.199, 0.071, 7.582], [8.218, 5.172, 5.648], [0.951, 0.298, 5.929], [2.693, 2.35, 5.761], [10.4, 7.28, 5.649], [2.547, 5.174, 7.192], [3.906, 0.121, 8.56], [7.348, 1.662, 12.459], [8.208, 7.57, 8.548], [5.4, 6.366, 7.115], [3.919, 6.022, 5.065], [6.625, 0.3, 8.29], [1.715, 1.569, 8.09], [2.545, 5.58, 15.7], [4.995, 1.237, 6.456], [9.597, 8.398, 8.279], [3.162, 4.442, 8.52], [3.12, 7.67, 6.993], [1.366, 6.71, 5.247], [5.888, 4.384, 9.929], [5.171, 2.548, 19.226], [1.902, 9.598, 22.931], [1.903, 6.1, 22.935], [7.663, 3.969, 13.74], [4.352, 4.49, 18.835], [1.901, 2.597, 22.932], [1.554, 5.723, 17.631], [1.039, 7.628, 17.38], [8.737, 10.445, 15.955], [8.13, 6.954, 18.083], [7.951, 4.246, 16.699], [2.52, 3.904, 18.244], [2.773, 4.821, 13.322], [4.307, 4.35, 20.922], [7.51, 9.267, 14.782], [9.557, 4.355, 20.92], [3.053, 7.848, 22.507], [7.779, 0.59, 17.535], [0.307, 6.073, 19.202], [9.561, 7.847, 20.922], [10.379, 1.031, 17.002], [3.05, 0.848, 22.504], [6.828, 0.85, 21.118], [1.286, 9.661, 17.368], [0.467, 9.598, 21.402], [5.718, 6.099, 21.406], [4.562, 7.86, 18.68], [9.784, 7.751, 18.687], [9.554, 0.854, 20.919], [1.582, 4.35, 21.117], [9.594, 9.602, 22.87], [9.592, 2.602, 22.871], [5.659, 6.116, 19.217], [9.595, 6.099, 22.877], [0.424, 4.123, 16.508], [3.228, 6.29, 18.539], [9.224, 1.204, 18.906], [6.854, 5.934, 17.009], [6.832, 4.351, 21.116], [5.501, 4.346, 17.247], [2.524, 2.514, 15.583], [5.352, 7.616, 16.772], [4.304, 0.849, 20.921], [7.154, 6.099, 22.934], [4.344, 9.6, 22.879], [3.121, 9.212, 18.35], [5.633, 8.353, 14.808], [8.299, 0.85, 22.503], [0.111, 9.653, 19.233], [4.344, 6.097, 22.875], [8.304, 7.849, 22.506], [1.587, 7.849, 21.116], [3.05, 4.347, 22.506], [7.151, 2.601, 22.933], [6.834, 7.848, 21.117], [5.714, 2.601, 21.405], [7.153, 9.598, 22.932], [4.284, 0.613, 18.788], [9.666, 9.042, 16.936], [5.715, 9.598, 21.406], [7.129, 6.594, 15.104], [5.535, 9.597, 19.274], [0.464, 2.6, 21.402], [5.523, 2.51, 14.183], [8.302, 4.35, 22.505], [1.578, 0.849, 21.115], [1.31, 2.509, 17.446], [0.466, 6.1, 21.406], [0.337, 2.418, 19.21], [4.484, 3.678, 12.961], [4.309, 7.855, 20.924], [4.341, 2.599, 22.874], [9.913, 1.137, 11.926], [7.964, 2.627, 19.03], [5.271, 8.655, 11.075], [1.787, 8.819, 13.702], [9.122, 3.747, 15.268], [7.982, 9.745, 11.722], [2.525, 0.937, 17.744], [5.094, 1.116, 17.06], [1.778, 0.476, 13.039], [1.48, 3.916, 14.68], [6.873, 5.841, 13.311], [6.004, 7.748, 12.77], [3.411, 7.532, 14.091], [3.638, 0.81, 15.697], [8.674, 8.648, 13.223], [0.141, 7.62, 13.552], [8.003, 1.861, 15.103], [4.706, 10.002, 14.682], [2.033, 9.822, 15.527], [6.689, 2.551, 17.573]]}, "structure_after_r2SCAN": {"cell_angstrom": [10.5, 10.5, 28.0], "elements": "O Si O Si O O O Si Si Si Si O O O O O O O Si O O O O O O O O Si Si O O O Si Si Si Si O O O O O Si O Si Si O O Si O O O Si Si Si O O Si O O O O O O O O O O Si Si O O Si O O O O Hf O Hf O Hf O O O O O O O Hf O O O O Hf O Hf Hf Hf Hf Hf O O O O O O O O Hf Hf O O O O O O O O Hf Hf O O Hf O Hf O O Hf O Hf O Hf O O Hf O Hf O Hf Hf O Hf O O O O Sc Sc Sc O O O O Sc Sc O O Sc Sc O O O O Sc", "tags": "11100011011101111000110011011101001011001111000111100000000100000100000112211211111112122112122122112222121111211122211212222222211211212212112211111111111111111111", "positions_angstrom": [[8.725, 6.382, 12.358], [3.055, 0.52, 11.733], [6.242, 2.885, 9.271], [8.991, 2.382, 6.168], [5.299, 9.043, 7.067], [9.316, 6.219, 5.082], [2.197, 0.861, 10.429], [8.38, 0.56, 11.368], [4.609, 7.704, 7.65], [0.796, 5.485, 9.945], [7.18, 2.113, 13.841], [1.768, 9.379, 8.806], [9.418, 9.768, 7.429], [10.047, 9.99, 13.875], [7.096, 5.399, 9.596], [5.065, 5.143, 14.075], [4.435, 4.953, 9.425], [3.86, 3.095, 7.955], [1.38, 1.75, 6.527], [6.755, 5.609, 5.074], [4.225, 9.924, 11.576], [4.834, 7.858, 9.275], [10.026, 8.776, 5.081], [5.055, 3.831, 5.816], [0.178, 2.152, 13.839], [8.237, 1.327, 9.969], [8.08, 2.36, 7.522], [3.53, 5.698, 14.152], [10.254, 5.983, 12.805], [1.599, 6.832, 9.535], [10.437, 7.407, 7.28], [10.336, 4.863, 13.947], [5.292, 5.45, 5.748], [2.692, 6.386, 6.099], [2.373, 0.364, 8.931], [8.342, 5.941, 8.708], [5.811, 4.238, 11.524], [9.772, 5.479, 9.359], [0.071, 2.704, 6.44], [8.96, 0.892, 5.463], [1.83, 4.307, 9.467], [0.271, 0.732, 13.099], [0.616, 5.431, 11.551], [1.299, 8.363, 9.991], [9.948, 10.167, 5.931], [8.339, 5.241, 7.267], [8.464, 3.611, 5.249], [7.282, 1.733, 8.756], [10.172, 8.542, 9.785], [1.809, 8.62, 11.46], [3.676, 1.952, 12.126], [4.161, 2.634, 6.433], [5.199, 0.071, 7.582], [8.218, 5.172, 5.648], [0.951, 0.298, 5.929], [2.693, 2.35, 5.761], [10.4, 7.28, 5.649], [2.547, 5.174, 7.192], [3.906, 0.121, 8.56], [7.472, 1.296, 12.488], [8.208, 7.57, 8.548], [5.4, 6.366, 7.115], [3.919, 6.022, 5.065], [6.625, 0.3, 8.29], [1.715, 1.569, 8.09], [2.617, 5.303, 15.414], [4.995, 1.237, 6.456], [9.597, 8.398, 8.279], [3.162, 4.442, 8.52], [3.12, 7.67, 6.993], [1.366, 6.71, 5.247], [5.888, 4.355, 9.882], [5.412, 2.17, 18.894], [2.141, 9.214, 22.591], [2.142, 5.716, 22.596], [7.689, 3.652, 13.62], [4.556, 4.098, 18.498], [2.14, 2.213, 22.592], [1.746, 5.357, 17.354], [1.296, 7.278, 17.099], [8.909, 10.062, 15.749], [8.296, 6.71, 17.793], [8.164, 4.022, 16.52], [2.737, 3.526, 17.886], [2.919, 4.57, 13.062], [4.546, 3.966, 20.582], [7.645, 8.961, 14.535], [9.796, 3.971, 20.581], [3.292, 7.464, 22.167], [7.991, 0.069, 17.382], [0.478, 5.705, 18.876], [9.8, 7.464, 20.582], [10.554, 0.677, 16.684], [3.289, 0.464, 22.164], [7.067, 0.466, 20.778], [1.51, 9.308, 17.062], [0.706, 9.214, 21.062], [5.957, 5.715, 21.066], [4.707, 7.5, 18.4], [9.997, 7.405, 18.362], [9.793, 0.47, 20.579], [1.821, 3.966, 20.777], [9.832, 9.218, 22.53], [9.83, 2.218, 22.532], [5.877, 5.741, 18.847], [9.834, 5.716, 22.538], [0.59, 3.763, 16.219], [3.416, 5.9, 18.277], [9.452, 0.835, 18.602], [6.998, 5.633, 16.798], [7.071, 3.967, 20.776], [5.684, 3.96, 16.902], [2.69, 2.25, 15.186], [5.469, 7.283, 16.501], [4.542, 0.465, 20.582], [7.393, 5.715, 22.595], [4.583, 9.216, 22.54], [3.301, 8.889, 18.096], [5.772, 8.036, 14.583], [8.538, 0.466, 22.164], [0.328, 9.297, 18.898], [4.583, 5.713, 22.535], [8.542, 7.465, 22.166], [1.826, 7.465, 20.776], [3.289, 3.963, 22.166], [7.39, 2.218, 22.593], [7.073, 7.464, 20.778], [5.953, 2.217, 21.066], [7.392, 9.214, 22.592], [4.514, 0.243, 18.455], [9.931, 8.646, 16.576], [5.954, 9.214, 21.067], [7.285, 6.295, 14.878], [5.737, 9.215, 18.939], [0.704, 2.216, 21.063], [5.585, 2.145, 14.137], [8.54, 3.966, 22.165], [1.818, 0.465, 20.775], [1.506, 2.143, 17.111], [0.706, 5.716, 21.066], [0.604, 2.029, 18.885], [4.627, 3.405, 12.907], [4.548, 7.471, 20.585], [4.58, 2.215, 22.534], [9.967, 0.716, 11.684], [8.227, 2.285, 18.647], [5.565, 8.626, 10.974], [1.93, 8.566, 13.493], [9.268, 3.5, 15.087], [7.838, 9.517, 11.409], [2.788, 0.614, 17.35], [5.347, 0.749, 16.738], [1.871, 0.266, 12.899], [1.578, 3.636, 14.356], [6.997, 5.557, 13.107], [6.172, 7.485, 12.572], [3.529, 7.264, 13.825], [3.892, 0.587, 15.359], [8.725, 8.414, 12.945], [0.21, 7.446, 13.362], [8.058, 1.606, 15.117], [4.874, 9.685, 14.394], [2.24, 9.538, 15.234], [6.912, 2.197, 17.233]]}, "run_times": ["melt and quench of 2 cells with the learned potential PET-MAD, 64 runs (164 atoms): 3,988 to 5,623 s each on 4 vCPUs (AMD EPYC).", "r²SCAN relaxation, 127 runs (164 atoms): 100 to 1,087 s each on 16 vCPUs (AMD EPYC, Intel Xeon).", "HSE06 single point, 4 runs (164 atoms): 388 to 533 s each on 16 vCPUs (AMD EPYC)."]}